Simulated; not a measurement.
{"formula": "Gd2BiO2", "space_group": "I4/mmm", "property": "dilute substitutional solute", "of": {"solute": "Si"}, "method": {"name": "r²SCAN supercell, relaxed in a fixed cell and corrected for its strain", "program": "dft", "known_error": "In pure non-magnetic metals, plain r²SCAN missed 22 measured heats of solution by 0.13 eV on average and up to 0.5, 32 changes of volume by 0.6 Å³ and up to 3.8, with transition metals' the worst, and 18 bindings with a vacancy by 0.07 eV and up to 0.2, and all three heats at saturation were 0.3 to 0.7 eV too high; no compound was checked; no magnet was checked in this functional."}, "notes": ["One atom of Si took the place of one of Bi or Gd or O in an antiferromagnetic supercell of 60 atoms that repeats every 11.1 Å, and the atoms were relaxed in the fixed cell. Each of three unlike sites was calculated.", "The values leave out spin–orbit coupling.", "The remaining notes are on the crystal's structure and ground state.", "Without a U, r²SCAN can turn an insulating oxide or halide with moments into a metal.", "r²SCAN can choose the wrong magnetic order in a metal."], "caution": "Some of these results are doubtful; see the notes after them.", "structure": {"cell": {"a": 3.908, "c": 13.643}, "sites": [["Gd", "4e", 0, 0, 0.3335], ["Bi", "2a", 0, 0, 0], ["O", "4d", 0, 0.5, 0.25]], "relaxed_in": "r²SCAN", "starting_structure": "a calculated one from the Materials Project"}, "values": {"replaces": "Bi", "heat_of_solution_from_its_element_eV": 0.28, "chemical_potential_of_the_replaced_atom_for_that_heat_from_its_element_eV": -1.4, "heat_of_solution_at_saturation_eV": 0.97, "change_of_volume_Å3_per_solute_atom": -0.7}, "ground_state": {"method": "r²SCAN", "program": "dft", "energy_above_hull_meV_per_atom": 0, "magnetic_order": "antiferromagnetic"}, "notes_on_the_results": {"notes": ["Its heat of solution on Bi is 0.28 eV, counted from Si (space group Fd-3m). That is for the growth of the host that favours the solute most, with a chemical potential, counted from the element at 0 K, of −1.40 eV for Bi, in equilibrium with solid GdBi from the Materials Project and solid Gd₂O₃ from the Materials Project. The heat would be 1.55 eV on Gd and 3.29 eV on O, in the growth that favours each. So those differences needn't be site preferences. The Si prefers the site of Bi to that of O by 3.01 eV where the host is grown poorest in Bi or O, and the site of Gd to that of Bi by 0.12 eV where it is poorest in Gd. At saturation the heat on Bi is 0.97 eV, with chemical potentials, counted from the elements at 0 K, of −0.23 eV for Si and −0.94 eV for Bi, in equilibrium with solid Gd₂O₃ from the Materials Project, solid Gd₁₀Si₁₇ (structure by analogy) and solid GdSi (structure by analogy). That heat depends on how stable solid Gd₁₀Si₁₇ and solid GdSi really are, for which only a predicted structure was used. The higher the heat at saturation, the less dissolves.", "With the Si on Bi, relaxing moves the nearest atoms: 8 Gd by 0.01 Å inwards on average; 4 Bi by 0.05 to 0.34 Å inwards; 8 O by 0.02 Å outwards on average. The Si ends 0.71 Å off the site, and as nearest neighbours has 2 Bi at 3.10 Å and 6 Gd at 3.11 to 3.61 Å. By the cell's stress and the host's bulk modulus, each atom of Si would shrink the crystal by 0.7 Å³, or 3% of a mean atom's volume. One Bi lies 7.4 Å away, about as far as the supercell reaches, yet its bond to one Bi, which is 5.5 Å from the defect, goes from 3.83 to 3.72 Å. So the distortion may be that of the defect and its copies together, and a lone one's may differ. The Si has next to no moment.", "On Gd the Si would change the volume by −12.2 Å³, ends 1.53 Å off the site, and has 4 O at 1.73 Å.", "With the Si on O, a check fails. Of the 35 atoms over 5.5 Å away, it moves 1 by more than the 0.5 Å that is allowed. The largest such move is Bi's 0.68 Å, so the supercell may be too small for it, or the crystal unstable. That bears only on a much dearer site's figure.", "No site between the atoms was calculated. Each cell was relaxed again after the Si had been pushed 0.3 Å off its place, so that no symmetry could hold it. That lowered the cell's energy by 0.15 eV for the lone Si on Bi and 2.11 eV for the lone Si on O, and the results above are for those forms. A lower form may still have been missed. Zero-point motion and the entropy of vibrations are left out."]}, "run_times": {"this_property": ["Choice of a supercell: 3 s on 16 vCPUs (AMD EPYC).", "r²SCAN single point (10 atoms, 864 k-points, spin-polarised): 2.2 min on 16 vCPUs (AMD EPYC).", "r²SCAN single point, 6 runs (spin-polarised): from 1.7 min (10 atoms, 864 k-points) to 13 min (60 atoms, 144 k-points) on 16 vCPUs, summing to 38 min.", "r²SCAN single point, 4 runs (60 atoms, 144 k-points, spin-polarised): 8.3 to 9.7 min each on 32 vCPUs (AMD EPYC), summing to 36 min.", "r²SCAN relaxation in a fixed cell, 11 runs (60 atoms, 16 k-points, spin-polarised): from 87 s (4 steps) to 7.9 min (12 steps) on 16 vCPUs (AMD EPYC), summing to 41 min.", "Together these used 41 vCPU-hours.", "Its runs, timed or not, include those on the perfect crystal, but not any shared ones behind its elements' energies and its competing phases."]}}